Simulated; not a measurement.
{"material": "amorphous Si₇₇Y₂₃ oxynitride with 47% N", "nominal_atomic_percent": {"N": 28.4, "O": 32.02, "Si": 30.48, "Y": 9.1}, "how_its_cells_were_made": "The learned potential PET-MAD-S 1.6 cooled 6 melts of about 98 atoms (starting temperature 3800 to 4400 K) at 83 to 96 K/ps, with its pressure corrected to DFT's, to 45% of their starting temperature, and then to 300 K in a few ps. VASP, in r²SCAN+rVV10 without spin, then relaxed each glass's atoms and volume at 0 K. Springs kept the hot anions from pairing. So fast a quench leaves more disorder than a real glass has, and the composition may really crystallise or unmix.", "cell": "Number 1 of 6. One cell's values scatter about the glass's.", "atoms_in_the_cell": {"N": 29, "O": 32, "Si": 31, "Y": 9}, "structure": {"method": "A learned potential's quench, last relaxed in r²SCAN+rVV10 by our DFT code.", "cubic_cell_side_angstrom": 10.758, "positions_angstrom": {"N": [[1.58, 4.69, 0.45], [4.94, 9.95, 4.19], [3.73, 5.91, 9.96], [7.33, 3.18, 5.77], [1.36, 1.63, 0.56], [0.51, 9.35, 1.87], [0.09, 10.1, 10.15], [4.72, 0.88, 10.12], [8.79, 10.67, 8.21], [2.25, 0.37, 8.81], [2.76, 9.64, 0.35], [9.11, 0.54, 5.65], [6.36, 3.3, 8.65], [10.71, 6.71, 6.52], [7.69, 7.05, 9.67], [4.5, 9.19, 8.95], [6.26, 7.77, 1.28], [5.57, 8.36, 6.42], [8.62, 8.52, 1.67], [4.13, 5.66, 1.82], [3.1, 9.72, 6.53], [10.3, 5.77, 9.4], [0.57, 0.98, 3.87], [8.18, 1.68, 10.12], [8.5, 5.15, 7.88], [2.72, 5.53, 4.3], [10.33, 8.03, 4.2], [3.24, 7.1, 7.34], [8.06, 4.48, 10.73]], "O": [[1.51, 1.18, 6.48], [10.05, 5.94, 1.16], [4.45, 1.13, 2.04], [7.47, 9.64, 10.42], [8.96, 2.32, 3.72], [0.37, 9.75, 6.98], [2.42, 9.17, 4.01], [6.14, 2.87, 0.71], [6.66, 10.44, 2.31], [3.09, 0.92, 4.47], [6.03, 5.08, 7.01], [3.62, 4.21, 8.03], [7.06, 8.42, 3.99], [8.79, 8.61, 6.47], [1.54, 5.26, 8.17], [1.92, 3.26, 2.64], [10.61, 4.03, 6.88], [5.38, 4.45, 3.91], [1.84, 3.19, 5.19], [3.73, 3.28, 0.44], [10.2, 3.3, 1.35], [8.6, 2.45, 7.56], [4.75, 3.0, 6.17], [4.86, 7.11, 4.03], [0.19, 4.85, 3.81], [5.94, 1.81, 3.99], [8.2, 4.79, 2.6], [8.28, 6.36, 5.37], [9.23, 10.43, 3.09], [1.28, 7.42, 0.03], [6.52, 0.78, 6.77], [0.01, 1.82, 8.94]], "Si": [[1.66, 4.29, 3.92], [8.61, 5.65, 9.51], [7.08, 8.81, 2.42], [4.15, 8.52, 7.39], [4.18, 5.68, 3.56], [5.11, 3.85, 7.55], [7.51, 3.9, 7.4], [9.99, 8.88, 2.83], [9.15, 1.42, 8.77], [7.61, 8.12, 0.19], [0.5, 5.98, 0.03], [5.51, 0.47, 3.18], [10.6, 5.5, 7.68], [4.7, 1.98, 0.6], [3.57, 10.43, 9.76], [3.06, 5.83, 8.39], [9.49, 10.06, 6.84], [9.67, 0.94, 4.07], [5.8, 3.15, 4.91], [5.61, 8.42, 4.74], [1.09, 9.06, 0.33], [1.09, 3.18, 1.19], [1.65, 1.6, 4.9], [1.78, 10.51, 7.29], [3.39, 10.1, 4.88], [7.83, 1.51, 6.28], [9.54, 7.4, 5.52], [9.21, 4.56, 1.35], [0.94, 0.77, 9.92], [7.19, 3.02, 10.19], [3.3, 4.88, 0.5]], "Y": [[6.44, 10.73, 8.79], [7.2, 7.03, 7.25], [9.13, 4.33, 4.64], [4.12, 7.79, 0.3], [1.58, 3.12, 7.61], [9.1, 10.72, 0.77], [2.08, 0.16, 2.32], [1.73, 7.4, 5.3], [6.37, 5.35, 1.55]]}}, "density": {"method": "The volume that VASP's r²SCAN+rVV10 gave after the learned potential's quench.", "known_error": "It was 4% from the measured density (root mean square) in 45 oxide glasses and dense films.", "g_per_cm3": 3.45}, "thermal_conductivity": {"method": "Calculated by the harmonic theory of Allen and Feldman, in r²SCAN+rVV10 without spin, by our plane-wave PAW DFT code. That relaxed the cell's atoms again at its volume, to 0.003 eV/Å, and found its force constants by perturbation theory, at 500 eV and Γ. They were interpolated to 4×4×4 wavevectors, with the long-ranged forces of the Born charges. A mode's diffusivity sums its couplings to the others by the heat flux, and we gave that sum's delta function a Gaussian's standard deviation of 1.5 meV, which is four spacings of the lower half of the modes. The modes have Bose–Einstein statistics, and the structure is frozen at every temperature. Anharmonicity, the long free paths of sound waves, any electrons' heat and a film's interfaces are left out.", "known_error": "It usually reads low, and it failed its check on films. For about 55 bulk oxide glasses at room temperature, it gave a median 0.8 of the measured value, and 0.65 to 1.1 for eight in ten. About a quarter of those were measured as diffusivities, which we multiplied by our own heat capacities. For 19 oxide and nitride films the median was 0.8 too, but that range was 0.5 to 1.6, and it predicted the changes between one laboratory's films no better than assuming none. In–Zn and In–Ga–Zn oxides read 0.45 to 0.75, and no oxide of Hf or Zr could be checked. Other temperatures are nearly unchecked, and the cold values can be much lower still, as Si₃N₄'s was at 100 K.", "at_300_k_w_per_m_k": 0.983, "along_x_y_and_z_at_300_k_w_per_m_k": [0.919, 1.04, 0.991], "by_temperature_w_per_m_k": {"100 K": 0.417, "150 K": 0.625, "200 K": 0.78, "250 K": 0.896, "300 K": 0.983, "400 K": 1.1, "500 K": 1.17, "600 K": 1.22}}, "dielectric_response": {"method": "Perturbation theory in r²SCAN+rVV10 by our DFT code, on a shifted 2×2×2 mesh, with the ions' part from the harmonic modes at Γ. One soft mode can dominate that part in a cell.", "known_error": "These weren't themselves checked against measurements. In 356 oxide cells both constants were a median 2% above those of a method in VASP, whose static constant erred by about 25% against measured oxides. That one was 1.6 to 1.8 times too high for five of nine films with much La or Zr, and only 0.4 to 0.6 of the four highest measured constants, those of Nb₂O₅, SrTa₂O₆, LaLuO₃ and a bismuth borate.", "electronic_dielectric_constant": 3.54, "static_dielectric_constant": 10.5, "mean_born_charges_e": {"N": -2.38, "O": -2.02, "Si": 3.25, "Y": 3.68}}, "run_times": ["r²SCAN+rVV10 relaxation, perturbation theory with a field and Allen–Feldman sums in our DFT code (101 atoms): 378 s on 16 vCPUs (AMD EPYC)."]}